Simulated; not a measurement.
{"formula": "CaCuAgIn", "space_group": "F-43m", "property": "relaxed structure and formation energy", "method": {"name": "r²SCAN", "program": "dft", "known_error": "On alloys and other crystals with few anions or none in our tests, it missed measured formation enthalpies by 0.05 eV per atom and volumes by 1.5% on average. Its competing phases and elements may have used any of our builds. Put on one zero, their energies agreed within 0.13 meV per atom in nine of ten, but about one magnetic run in fifty ended in another state."}, "notes": ["A learned potential took the relaxation's first steps, and DFT finished it. No distortion of lower symmetry was looked for, except any that an order of spins or orbitals brings, so the crystal may be unstable against one.", "The hull is built from a list of measured and predicted phases of these elements, in the same method. Most of those were relaxed by a learned potential and then loosely by DFT, which in a few left the potential's cell as it was.", "In our tests the cohesive energies of 22 transition metals missed by 0.4 eV per atom on average, and a compound carries its elements' errors in proportion.", "The states at the Fermi level are averaged over about 0.1 eV.", "The formation energy is relative to fcc Ca, fcc Cu, fcc Ag and tetragonal In.", "Our list of phases has no other structure of this formula, so none was compared."], "values": {"formation_energy_eV_per_atom": -0.208, "energy_above_hull_meV_per_atom": 133, "cohesive_energy_eV_per_atom": 3.02, "band_gap_eV": 0.0, "states_at_fermi_level_per_eV_per_atom": 0.41, "unenhanced_sommerfeld_coefficient_mJ_per_K2_per_mol_of_atoms": 0.97, "density_g_per_cm3": 6.78, "volume_Å3_per_atom": 19.97, "magnetic_order": "none", "dimensions_of_bonding": 3, "is_polar": false, "nearest_neighbours_Å": {"Ca–Ag": 2.96, "Ca–Cu": 2.96, "Cu–In": 2.96}, "neighbours": {"Ca": "4 Ag at 2.96 Å, 4 Cu at 2.96 Å and 6 In at 3.42 Å", "Cu": "4 Ca at 2.96 Å, 4 In at 2.96 Å and 6 Ag at 3.42 Å", "Ag": "4 Ca at 2.96 Å, 4 In at 2.96 Å and 6 Cu at 3.42 Å", "In": "4 Cu at 2.96 Å, 4 Ag at 2.96 Å and 6 Ca at 3.42 Å"}, "lowest_mixture_of_other_formulas": [{"formula": "CaAgIn", "space_group": "Pnma", "share_of_atoms": 0.75, "formation_energy_eV_per_atom": -0.455, "structure_is_by_analogy": true}, {"formula": "Cu", "share_of_atoms": 0.25}], "energy_above_that_mixture_meV_per_atom": 133}, "structure": {"cell": {"a": 6.836}, "sites": [["Ca", "4a", 0, 0, 0], ["Cu", "4c", 0.25, 0.25, 0.25], ["Ag", "4d", 0.75, 0.75, 0.75], ["In", "4b", 0.5, 0.5, 0.5]], "relaxed_in": "r²SCAN", "before_relaxation": {"source": "a calculated one from the Alexandria database", "space_group": "F-43m", "cell": {"a": 6.926}, "sites": [["Ca", "4a", 0, 0, 0], ["Cu", "4c", 0.25, 0.25, 0.25], ["Ag", "4d", 0.75, 0.75, 0.75], ["In", "4b", 0.5, 0.5, 0.5]]}}, "notes_on_the_results": {"notes": ["No lower state came from starting with parallel or opposed spins."]}, "run_times": {"relaxation_and_ground_state": ["The learned potential PET-MAD, first guess at the structure, which DFT may not use (4 atoms): 12 s on 4 vCPUs (Intel Xeon).", "r²SCAN single point, 8 runs: from 4 s (4 atoms, 432 k-points, light settings) to 21 s (8 atoms, 256 k-points, spin-polarised, light settings) on 4 vCPUs, summing to 69 s.", "r²SCAN relaxation, 2 runs (4 atoms): 5 s (8×8×8 k-mesh, 2 steps) and 18 s (14×14×14 k-mesh, 4 steps) on 4 vCPUs (AMD EPYC).", "r²SCAN single point with band energies (4 atoms, 8×8×8 k-mesh, bands at 108 k-points): 9 s on 4 vCPUs (AMD EPYC).", "Together these used 7.5 vCPU-minutes."]}}